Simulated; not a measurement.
{"formula": "CePaV2O8", "space_group": "C2", "property": "relaxed structure and formation energy", "method": {"name": "r²SCAN+U (U = 1 eV on Ce and 1 eV on V)", "program": "dft", "known_error": "On oxides and halides of Ce and uranium in our tests, it missed measured formation enthalpies by 0.04 eV per atom on average."}, "notes": ["A learned potential took the relaxation's first steps, and DFT finished it. No distortion of lower symmetry was looked for, except any that an order of spins or orbitals brings, so the crystal may be unstable against one.", "The values with spin–orbit coupling rest on a further run, with no atom moved and the spins started along c. All the others leave it out.", "The hull is built from a list of measured and predicted phases of these elements, in the same method. Most of those were relaxed by a learned potential and then loosely by DFT, which in a few left the potential's cell as it was.", "The energies of the metals with a U, and of O₂, F₂ and Cl₂, each have a shift that is fitted to measured formation enthalpies.", "A label such as V1 counts that element's sites, in the structure's order.", "The formation energy is relative to Ce's fitted energy, tetragonal Pa, V's fitted energy and O₂'s fitted energy.", "Our list of phases has no other structure of this formula, so none was compared.", "Few compounds of Pa have been made, so a missing competing phase is likelier than usual.", "Protactinium has no stable isotope, so this crystal is radioactive.", "The formation energy isn't corrected for spin–orbit coupling.", "In our tests on oxides, the gap in r²SCAN with a U missed measured ones by 0.5 eV on average, and was about as often too wide as too narrow.", "r²SCAN+U can choose the wrong magnetic order, or give one to a crystal that really has none.", "With a U, an order of the d orbitals can distort a crystal far more than it really does."], "caution": "Some of these results are doubtful; see the notes after them.", "structure": {"cell": {"a": 6.769, "b": 10.939, "c": 4.996, "beta": 129.67}, "sites": [["Ce", "2a", 0, 0, 0], ["Pa", "2b", 0, 0.2681, 0.5], ["V", "2a", 0, 0.5404, 0], ["V", "2b", 0, 0.7202, 0.5], ["O", "4c", 0.1447, 0.4268, 0.8972], ["O", "4c", 0.1626, 0.8382, 0.4006], ["O", "4c", 0.2303, 0.6002, 0.4513], ["O", "4c", 0.2432, 0.1666, 0.0168]], "relaxed_in": "r²SCAN+U (U = 1 eV on Ce and 1 eV on V)", "before_relaxation": {"source": "a calculated one from the Alexandria database", "space_group": "I-4", "cell": {"a": 5.199, "c": 11.077}, "sites": [["Ce", "2a", 0, 0, 0], ["Pa", "2c", 0, 0.5, 0.25], ["V", "2b", 0, 0, 0.5], ["V", "2d", 0, 0.5, 0.75], ["O", "8g", 0.1768, 0.2471, 0.4138], ["O", "8g", 0.1869, 0.7738, 0.8338]]}}, "values": {"formation_energy_eV_per_atom": -3.224, "energy_above_hull_meV_per_atom": 69, "band_gap_eV": 0.36, "gap_is_direct": false, "least_direct_gap_eV": 0.41, "density_g_per_cm3": 7.01, "volume_Å3_per_atom": 11.86, "magnetic_order": "ferromagnetic", "kind_of_order_is_decided_in_this_method": true, "net_moment_μB_per_formula_unit": 3.0, "band_gap_with_spin_orbit_eV": 0.31, "dimensions_of_bonding": 3, "is_polar": true, "nearest_neighbours_Å": {"V–O": 1.85, "Pa–O": 2.15, "Ce–O": 2.26}, "neighbours": {"Ce": "8 O at 2.26 to 2.42 Å", "Pa": "8 O at 2.15 to 2.49 Å", "V1": "6 O (2 at 1.85, 2 at 1.86 and 2 at 2.26 Å)", "V2": "6 O (4 at 1.96 and 2 at 2.17 Å)", "O1 and O2": "1 V at 1.85 to 1.96 Å, 1 Ce at 2.26 to 2.35 Å and 1 Pa at 2.15 to 2.33 Å", "O3 and O4": "2 V (1 at 1.86 to 1.96 and 1 at 2.17 to 2.26 Å), 1 Ce at 2.38 to 2.42 Å and 1 Pa at 2.28 to 2.49 Å"}, "shortest_distances_of_other_pairs_Å": {"V–V": 3.18, "Ce–V": 3.41, "Pa–V": 3.43, "Ce–Pa": 3.65}, "lowest_mixture_of_other_formulas": [{"formula": "CeVO4", "space_group": "I4_1/amd", "share_of_atoms": 0.5, "formation_energy_eV_per_atom": -3.202}, {"formula": "PaVO4", "space_group": "P2/c", "share_of_atoms": 0.5, "formation_energy_eV_per_atom": -3.384, "structure_is_from": "our own calculations"}], "energy_above_that_mixture_meV_per_atom": 69}, "notes_on_the_results": {"notes": ["The crystal's relaxation began in space group I-4 with 12 atoms in the primitive cell, and didn't keep that symmetry.", "Through its 8 O, Ce shares edges with 4 Pa and 4 V, and corners with 4 V. Through its 8 O, Pa shares edges with 4 Ce and 4 V, and corners with 4 V. Through its 6 O, each V shares edges with 2 Ce, 2 Pa and 2 V, and corners with 2 Ce and 2 Pa.", "Occupations of the f and d shells' natural orbitals, out of 1 for each spin, with U = 1 eV on Ce and 1 eV on V: Ce, majority 0.14, 0.10, 0.08, 0.07, 0.06, 0.05, 0.03 and minority 0.08, 0.06, 0.04 × 3, 0.03, 0.02; V1, majority 0.95, 0.33, 0.32, 0.26, 0.23 and minority 0.29, 0.28, 0.21, 0.18, 0.12; V2, majority 0.96, 0.90, 0.25 × 2, 0.16 and minority 0.22, 0.21, 0.12, 0.09, 0.08.", "The electrons with a U may settle in several states, and this is the lowest that a search found in this cell. The orbitals with a U have less symmetry than the starting structure, and the atoms were free to follow.", "The band gap is indirect, from a point near k = (0.56, 0, −0.47) to a point near k = (0.06, 1, −0.34). Both edges of the gap belong to the majority spin. The least direct gap within one spin lies at a point near k = (0.73, 0.07, −0.52). Here k is in the reciprocal axes of the conventional cell.", "Spin–orbit coupling changes the gap by at most a third, and on average narrows the direct gaps by under a third of the least one, so the bands are taken not to be inverted by it."]}, "run_times": {"relaxation_and_ground_state": ["The learned potential PET-OMat, first guess at the structure, which DFT may not use (12 atoms): 7 s on 4 vCPUs (AMD EPYC).", "r²SCAN+U single point, 16 runs: from 28 s (12 atoms, 128 k-points, light settings) to 3.8 min (24 atoms, 18 k-points, spin-polarised, light settings) on 4 vCPUs (Intel Xeon), summing to 36 min.", "r²SCAN+U single point, 25 runs (spin-polarised): from 53 s (24 atoms, 64 k-points, light settings) to 34 min (48 atoms, 80 k-points) on 16 vCPUs, summing to 94 min.", "r²SCAN+U search for the lowest filling of the orbitals, 3 runs (spin-polarised, light settings): from 45 s (12 atoms, 16 k-points) to 2.2 min (24 atoms, 12 k-points) on 4 vCPUs (Intel Xeon), summing to 4.4 min.", "r²SCAN+U relaxation, 4 runs (spin-polarised): from 95 s (12 atoms, 128 k-points, 8 steps) to 20 min (24 atoms, 64 k-points, 16 steps) on 16 vCPUs (Intel Xeon), summing to 26 min.", "r²SCAN+U single point with band energies, 3 runs (12 atoms, 288 k-points, spin-polarised): from 77 s (bands at 35 k-points) to 1.9 min (bands at 264 k-points) on 16 vCPUs (Intel Xeon), summing to 4.5 min.", "r²SCAN+U single point with band energies (12 atoms, 90 k-points, bands at 21 k-points, spin-polarised): 2.8 min on 4 vCPUs (Intel Xeon).", "r²SCAN+U+SOC single point with band energies, 2 runs (12 atoms, 90 k-points): 5.5 min (bands at 21 k-points) and 11 min (with a search for the band edges over many further k-points) on 16 vCPUs (Intel Xeon).", "Together these used 40 vCPU-hours."]}}